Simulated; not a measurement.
{"formula": "Pd2PtCu", "space_group": "Cmmm", "property": "Bader charges", "method": {"name": "r²SCAN, with Bader's analysis of the density", "program": "our DFT code", "known_error": "In our tests on over 100 crystals, our DFT code's and VASP's mean charges of an element differed by 0.01 e in the median, and by about 0.3 e at most, in perchlorates, where our DFT code's match a calculation with all the electrons."}, "notes": ["A Bader charge is not an oxidation state: in a salt it's usually smaller, and in an alloy it also counts how the atoms share the space.", "Our own script averages the atoms' charges, and gives any maximum of the density on a bond between two like atoms of a non-metal or metalloid to those atoms.", "Electrons between the atoms, as in an electride, count as an atom's unless the density has a maximum there.", "The values leave out spin–orbit coupling."], "values": {"mean_charges_e": {"Pd": -0.03, "Pt": -0.26, "Cu": 0.33}, "mean_basin_volumes_Å3": {"Pd": 14.7, "Pt": 16.4, "Cu": 11.2}}, "structure": {"cell": {"a": 5.401, "b": 7.736, "c": 2.729}, "sites": [["Pd", "4e", 0.25, 0.25, 0], ["Pt", "2c", 0.5, 0, 0.5], ["Cu", "2d", 0, 0, 0.5]], "relaxed_in": "r²SCAN", "starting_structure": "a calculated one from the Alexandria database"}, "ground_state": {"method": "r²SCAN", "program": "our DFT code", "energy_above_hull_meV_per_atom": 0, "magnetic_order": "none"}, "run_times": {"this_property": ["Our DFT code, r²SCAN single point with Bader charges (4 atoms, 3,456 k-points): 37 s on 4 vCPUs (AMD EPYC)."]}}